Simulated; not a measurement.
{"formula": "PbS", "space_group": "P6_3/mmc", "property": "refractive index and optical absorption", "method": {"name": "r²SCAN with spin–orbit coupling, by independent particles, with the shift that would give HSE06's gap without the coupling, and without excitons, local fields or phonons", "program": "dft", "known_error": "In our tests it missed 15 measured gaps of compounds of Tl, Pb or Bi by 0.4 eV on average, mostly too low, and eight refractive indices were 4% too high."}, "notes": ["Each transition is smeared by 0.1 eV, which limits how well an onset is placed.", "The remaining notes are on the crystal's structure and ground state.", "Without spin–orbit coupling, the gap in r²SCAN+rVV10 of a compound of Pb, Bi or Po can be far wider than the real one, as it is in PbTe and Bi₂Te₃.", "With spin–orbit coupling a gap in r²SCAN+rVV10 is usually too narrow, so it needn't be nearer the real one than the gap without."], "structure": {"cell": {"a": 4.973, "c": 5.954}, "sites": [["Pb", "2c", "1/3", "2/3", 0.25], ["S", "2d", "1/3", "2/3", 0.75]], "relaxed_in": "r²SCAN+rVV10", "starting_structure": "a calculated one from the Alexandria database"}, "values": {"refractive_index_at_long_wavelengths": 3.17, "electronic_permittivity": 10.2, "refractive_index_at_589_nm": 3.96, "refractive_index_at_589_nm_by_polarisation": {"across c": 3.39, "along c": 5.1}, "birefringence_at_long_wavelengths": 0.659, "birefringence_at_589_nm": 1.707, "abbe_number": null, "onset_of_direct_absorption_at_1_per_μm_eV": 1.21, "onset_above_band_gap_eV": 0.04, "onset_of_direct_absorption_at_10_per_μm_eV": 1.95, "direct_absorption_at_589_nm_per_μm": 14, "efficiency_of_an_ideal_solar_cell_0.5_μm_thick_by_direct_absorption_percent": 31.7}, "measured": ["Measured on PbS (NaCl type, Fm-3m): electronic permittivity 18.4 (77 K).", "Measured on PbS (cubic, Fm-3m): electronic permittivity 17.2.", "Measured on PbS (phase not stated): electronic permittivity 17.2 (optical frequency).", "Measured on PbS (galena, Fm-3m): refractive index 4.3 (at 589 nm).", "Measured on PbS (Fm-3m): refractive index 3.9 (at 589 nm).", "Measured on PbS (Fm-3m): refractive index 4.17 (long-wavelength limit, n infinity).", "Measured on PbS (Fm-3m): refractive index 4.19 (at 6000 nm).", "Measured on PbS (Fm-3m): refractive index 4.24 (at 1900 nm)."], "ground_state": {"method": "r²SCAN+rVV10", "program": "dft", "energy_above_hull_meV_per_atom": 154, "magnetic_order": "none"}, "notes_on_the_results": {"notes": ["Every transition is moved up by 0.23 eV, which without the coupling would make the least direct gap 1.93 eV, as in HSE06. The coupling narrows r²SCAN's least direct gap by 0.76 eV, to 0.94 eV, which the shift makes 1.17 eV. It narrows r²SCAN's band gap by 0.76 eV, and the same change turns the 1.93 eV in HSE06 into 1.17 eV.", "The polarisations' onsets lie close together: their spread, from where one reaches 1 per μm to where all do, is 0.02 eV.", "Up to 8 eV, the mean ε₂, smoothed by 0.1 eV, has peaks of 12 at 2.4 eV, 16 at 3.8 eV and 3.6 at 8.0 eV.", "Light of 589 nm lies above the direct gap, so the index there is the real part of a complex one, which we haven't tested and which can change fast with the wavelength. The mean index doesn't rise from 656 nm to 486, where it is 3.80 and 3.43, so it has no Abbe number.", "The mean indices, the absorption, its onsets and the efficiency are from n and k averaged over the three principal polarisations, whose permittivities are the eigenvalues of the complex tensor. The electronic permittivity is the mean of those eigenvalues in the static limit, and so needn't be the mean index squared. At 589 nm the three polarisations have indices of 3.39, 3.39 and 5.10, and coefficients 4πk/λ of 7.7, 7.7 and 27 per μm. Where the polarisations differ much, a real film or powder can be far from their mean, depending on its grains' size and orientation.", "Sunlight (AM1.5G) offers 41.3 mA/cm² above the band gap of 1.17 eV, of which a film 500 nm thick on a mirror, with no reflection at its front, absorbs 39.2. With only the radiative loss of a perfect absorber with that gap, a film's efficiency would be 31.7%.", "Without the coupling, by the same functional and shift, absorption would reach 1 per μm at 1.93 eV, which is at its band gap of 1.93 eV; the spread between polarisations would be 0.13 eV; at 589 nm the absorption would be 4.5 per μm and the index 3.62; a film's efficiency would be 23.7%.", "The remaining notes are on the crystal's structure and ground state.", "The crystal lies 154 meV per atom above another structure of this formula, a measured one (COD 9013402) in space group Fm-3m."]}, "run_times": {"this_property": ["r²SCAN single point, 2 runs (4 atoms): 5 s (100 k-points) and 7 s (448 k-points) on 4 vCPUs (AMD EPYC).", "r²SCAN single point with band energies, 3 runs (4 atoms, 100 k-points): from 5 s (bands at 15 k-points) to 7 s (bands at 70 k-points) on 4 vCPUs (AMD EPYC), summing to 17 s.", "HSE06 single point with band energies (4 atoms, 100 k-points, bands at 4 k-points): 12 s on 16 vCPUs (AMD EPYC).", "r²SCAN+SOC single point with band energies (4 atoms, 100 k-points, with a search for the band edges over many further k-points): 3 s on 16 vCPUs (AMD EPYC).", "r²SCAN+SOC single point with independent-particle optics (4 atoms, 294 k-points, 36,750-point k-mesh for the optics, 86 bands): 3.8 min on 16 vCPUs (AMD EPYC).", "r²SCAN single point with independent-particle optics (4 atoms, 294 k-points, 36,750-point k-mesh for the optics, 43 bands): 37 s on 16 vCPUs (AMD EPYC).", "r²SCAN single point with independent-particle optics (4 atoms, 180 k-points, 43 bands, k·p interpolation between the k-points): 9 s on 4 vCPUs (AMD EPYC).", "Together these used 77 vCPU-minutes."]}}